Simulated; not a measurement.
{"formula": "HgBeTe2", "space_group": "I-42d", "property": "point defect", "of": {"defect": "Al on Be's site"}, "method": {"name": "r²SCAN+rVV10 supercell at one k-point, searched from several starting structures in PBEsol, corrected for its size, and set against HSE06's band edges", "program": "VASP 6.6.1, with our DFT code for the band edges and the permittivity, and pydefect 0.10.1 for the correction", "known_error": "Twenty donors' levels were 0.15 eV from measured ones on average, but the seven deeper than 0.1 eV were 0.4 off and the worst 1.4; formation energies were 0.5 eV off for Schottky and Frenkel pairs, nearly all in halides, and a like calculation of neutral oxygen vacancies was 0.8 eV off."}, "notes": ["Charges from +1 to −1 were calculated, in a supercell of 48 atoms whose images lie 11.3 Å apart. There, at one mean-value k-point, away from Γ, VASP relaxed ten defect structures with PBEsol, and then, with r²SCAN+rVV10, the best at each charge that the defect held. A relaxation stops, often at its first step in the second functional, once it is predicted to gain under 4 meV more in the first or 8 meV in the second, and that gain is counted. One that runs out of steps may have up to 50 meV left. The size correction (after Kumagai and Oba) uses a static permittivity of 14.5 to 15.0 by axis.", "Only the nearest neighbours are listed, so longer bonds may be left out.", "The remaining notes are on the crystal's structure and ground state.", "The gap in r²SCAN+rVV10 is typically 20 to 30% too narrow, by our tests.", "With spin–orbit coupling a gap in r²SCAN+rVV10 is usually too narrow, so it needn't be nearer the real one than the gap without."], "caution": "Some of these results are doubtful; see the notes after them.", "structure": {"cell": {"a": 6.127, "c": 11.804}, "sites": [["Hg", "4a", 0, 0, 0], ["Be", "4b", 0, 0, 0.5], ["Te", "8d", 0.3021, 0.25, 0.125]], "relaxed_in": "r²SCAN+rVV10", "starting_structure": "a calculated one from the Alexandria database"}, "values": {"host_band_gap_eV": 1.91, "stable_charges": [1, 0], "transition_levels": [{"charges": "+1/0", "above_valence_band_eV": 1.89, "below_conduction_band_eV": 0.02, "kind": "shallow donor"}], "formation_energy_with_fermi_level_at_valence_band_top_eV": {"+1": -0.5, "0": 1.39}, "formation_energy_with_fermi_level_in_mid_gap_eV": 0.46, "growth_for_these_energies": {"favours_the_defect": "most", "chemical_potentials_from_elements_at_0_K_eV": {"Al": -0.95, "Be": -0.6}, "in_equilibrium_with": ["the phases into which the crystal would decompose, in its place", "elemental Hg", "solid BeTe from the Materials Project", "solid HgTe from the Materials Project", "solid HgAl₂Te₄ from the Materials Project"]}}, "ground_state": {"method": "r²SCAN+rVV10", "program": "our DFT code", "energy_above_hull_meV_per_atom": 13, "magnetic_order": "none"}, "notes_on_the_results": {"notes": ["Aligned by the mean electrostatic potential, HSE06's valence-band top lies 0.24 eV below r²SCAN+rVV10's, and its conduction-band bottom 0.22 eV above r²SCAN+rVV10's, whose gap is 1.44 eV with the supercell's settings. These values leave out spin–orbit coupling, which narrows the ground state's gap by 0.27 eV. Unless it is said below, a deep level stays put while those edges move, so its depth changes by that edge's shift.", "The level (+1/0) is shallow: no deeper state of its electron was found by a search that began in PBEsol, and a hydrogen-like model with a calculated band mass of 0.29 free-electron masses binds it by roughly 0.018 eV.", "At a charge of +1, it has 4 Te at 2.60 Å, where Be had 4 Te at 2.45 Å.", "These energies put the crystal 13 meV per atom above its competing phases of other formulas, which is within the functional's error, so it is taken as level with them, which narrows the chemical potentials' range or fixes them.", "At a charge of −1 the extra electrons spread widely from each of the search's usual starting structures that settled in PBEsol, whose conduction band lies too low. So four distorted starting structures were relaxed again at a k-point where that band lies 0.24 eV higher. None gave a settled structure with those electrons localised in the gap. A DX centre isn't ruled out.", "With the Fermi level less than 0.50 eV above the valence-band top its energy is below zero, so it would form until it had pushed the Fermi level back."]}, "run_times": {"this_property": ["Our DFT code, r²SCAN single point, 2 runs (8 atoms): 9 s (75 k-points) and 15 s (200 k-points) on 4 vCPUs (AMD EPYC).", "Our DFT code, r²SCAN single point with band energies, 3 runs (8 atoms): from 8 s (5×5×5 k-mesh, bands at 4 k-points) to 14 s (75 k-points, bands at 19 k-points) on 4 vCPUs (AMD EPYC), summing to 36 s.", "Our DFT code, HSE06 single point with band energies (8 atoms, 75 k-points, bands at 3 k-points): 49 s on 16 vCPUs (AMD EPYC).", "Our DFT code, r²SCAN DFPT Γ-point phonons, permittivity and Born charges with their ground state (8 atoms, 5×5×5 k-mesh, 7×7×7 k-mesh for the density and further k-points of its own for the field's response): 84 s on 16 vCPUs (AMD EPYC).", "pydefect, finite-size charge corrections, 9 runs: 2 to 3 s each on 4 vCPUs, summing to 21 s.", "Its runs, timed or not, include those on the perfect crystal, and any on an element, but not those behind its hull of competing phases."]}}